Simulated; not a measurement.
{"formula": "PrOBr", "space_group": "P4/nmm", "property": "point defect", "of": {"defect": "Br on O's site"}, "method": {"name": "r²SCAN+rVV10 supercell at one k-point, searched from several starting structures in PBEsol, corrected for its size, and set against HSE06's band edges", "program": "VASP 6.6.1, with our DFT code for the band edges and the permittivity, and pydefect 0.10.1 for the correction"}, "notes": ["Charges from +1 to −1 were calculated, in a supercell of 48 atoms whose images lie 11.0 Å apart. There, at one mean-value k-point, away from Γ, VASP relaxed nine defect structures with PBEsol, and then, with r²SCAN+rVV10, the best at each charge that the defect held. A relaxation stops, often at its first step in the second functional, once it is predicted to gain under 4 meV more in the first or 8 meV in the second, and that gain is counted. One that runs out of steps may have up to 50 meV left. The size correction (after Kumagai and Oba) uses a static permittivity of 10.6 to 13.8 by axis.", "The competing phases have Pr only as trivalent, so a real phase with another valence could raise the defect's least cost.", "The remaining notes are on the crystal's structure and ground state.", "Pr is calculated as trivalent, with its 4f electrons held in the core, so their moment and levels are left out. Its PAW file is pslibrary's, regenerated with an added f projector that was set by agreement with VASP.", "Pr's filled 4f level can really lie above the anions' bands, and narrow the gap greatly.", "The gap in r²SCAN+rVV10 is usually too narrow, unless a real 4f level lies inside it."], "caution": "Some of these results are doubtful; see the notes after them.", "values": {"host_band_gap_eV": 5.53, "stable_charges": [1, 0], "further_charges_may_be_stable": true, "transition_levels": [{"charges": "+1/0", "above_valence_band_eV": 4.8, "below_conduction_band_eV": 0.73, "kind": "electron localised at the defect"}], "formation_energy_with_fermi_level_at_valence_band_top_eV": {"+1": -1.46, "0": 3.34}, "formation_energy_with_fermi_level_in_mid_gap_eV": 1.3, "growth_for_these_energies": {"favours_the_defect": "most", "chemical_potentials_from_elements_at_0_K_eV": {"Br": -2.86, "O": -6.46}, "in_equilibrium_with": ["solid Pr₂Br₅ from the Materials Project", "solid Pr₄O₃Br₄ from OQMD"]}, "opposite_growth": {"chemical_potentials_from_elements_at_0_K_eV": {"Br": -1.09, "O": -1.1}, "in_equilibrium_with": ["O₂ gas at 1000 K and 1 bar", "solid Pr₂O₃ from the Materials Project"], "adds_to_formation_energy_eV": 3.59}, "unpaired_electrons": {"+1": 0, "0": 1}, "capture_of_a_carrier": {"charge_before": 0, "captures": "hole", "zero_phonon_line_eV": 4.8, "relaxation_energy_eV": 0.88, "mean_phonon_energy_meV": 25, "huang_rhys_factor": 35.2, "classical_barrier_to_nonradiative_capture_eV": 4.34, "emission_peak_if_radiative_eV": 3.91, "emission_width_at_300_K_eV": 0.52}}, "structure": {"origin_choice": 2, "cell": {"a": 4.107, "c": 7.364}, "sites": [["Pr", "2c", 0.25, 0.25, 0.1613], ["O", "2a", 0.75, 0.25, 0], ["Br", "2c", 0.25, 0.25, 0.636]], "relaxed_in": "r²SCAN+rVV10", "starting_structure": "a measured one from the Crystallography Open Database"}, "ground_state": {"method": "r²SCAN+rVV10", "program": "our DFT code", "energy_above_hull_meV_per_atom": 0, "magnetic_order_without_4f_moments": "none"}, "notes_on_the_results": {"notes": ["Aligned by the mean electrostatic potential, HSE06's valence-band top lies 0.55 eV below r²SCAN+rVV10's, and its conduction-band bottom 0.22 eV above r²SCAN+rVV10's, whose gap is 4.76 eV with the supercell's settings. The 4f electrons of Pr are held in the core, so any band edge, level or trapping that they would bring is left out. Unless it is said below, a deep level stays put while those edges move, so its depth changes by that edge's shift.", "At the level (+1/0) the electron is localised on a single Pr (one with 6 Br and 3 O neighbours). Its energy is taken from the orbital that it fills, in the distorted cell with that orbital empty, since r²SCAN would spread it out, and moves with the conduction-band bottom from r²SCAN to HSE06. It isn't known whether the defect can turn negative, since no starting structure put a second electron into the first one's distortion.", "At a charge of +1, it has 4 Pr at 2.75 Å and 4 O at 2.92 Å, where O had 4 Pr at 2.37 Å and 4 O at 2.90 Å. At a charge of 0 the defect has the localised electron. 65% of its orbital is on one Pr. The Pr's 3 bonds to O, of 2.26 to 2.54 Å, change by between −0.04 and +0.88 Å, and its 6 bonds to Br, of 2.75 to 3.38 Å, change by between −0.19 and +0.13 Å. The Pr moves 0.48 Å relative to those neighbours.", "At a charge of 0 the defect can capture a hole from the valence-band top, which frees 4.80 eV. The atoms then move, by 7.8 amu^½ Å in mass-weighted distance, and give 0.88 eV to phonons, so the emission peaks at 3.91 eV. Of that relaxation, 0.27 eV is the correction for the cell's size, mostly for the ions' polarisation beyond it. The motion and its forces are only those within the cell. By the forces that set off that motion, the phonons' mean energy is 25 meV, and so the Huang–Rhys factor is 35. That makes the band 0.35 eV wide at half its height in the cold, and 0.52 eV at 300 K. The two states' parabolas cross 4.3 eV up, which is the classical barrier to capture without light. Any error in HSE06's gap passes into these energies. Stiff modes rule the phonons' mean energy, so the Huang–Rhys factor is a lower bound. The hole is taken from its band's edge, though by this method it first traps itself in this crystal, by 0.19 eV, which would lower the zero-phonon line by as much. In our tests in GaN, this method's emission peaks were 0.15 to 0.9 eV too low.", "At a charge of −1 the extra electrons spread widely from each of the search's usual starting structures that settled in PBEsol, whose conduction band lies too low. So three distorted starting structures were relaxed again at a k-point where that band lies 0.24 eV higher. None gave a settled structure with those electrons localised in the gap. A DX centre isn't ruled out.", "These further numbers aren't settled. A state at a charge of −1 isn't counted, since this method can't put a further, loosely held electron on the same footing as the trapped first one. If it is counted, then by r²SCAN+rVV10's own states, at +1, 0 and −1, without the trapped one, (0/−1) lies 0.02 eV below the conduction-band bottom. A carrier in a wide orbital is counted from its band edge there, and moves with it from r²SCAN to HSE06. The energy of so spread an electron depends on the cell. At its one k-point, the perfect crystal's lowest empty level lies 0.32 eV above the conduction-band bottom.", "Br₂ and O₂ are taken as no richer than at 1000 K and 1 bar, and all else is at 0 K. With the Fermi level less than 1.46 eV above the valence-band top its energy is below zero, so it would form until it had pushed the Fermi level back.", "Only the nearest neighbours are listed, so longer bonds may be left out. HSE06 often makes so wide a gap too narrow, by a few tenths of an eV or, in the widest, by over 2 eV, so levels may lie further from one edge or both than is given, and one just inside the true gap may be missed. The edges' error also passes into the formation energies of charged states, and of those with a shallow or localised carrier."], "on_the_method": {"known_error": "This sort of defect wasn't checked systematically, but donors' levels deeper than 0.1 eV were 0.4 eV from measured ones on average, and anion vacancies' 0.6 eV; formation energies were 0.5 eV off for Schottky and Frenkel pairs, nearly all in halides, and a like calculation of neutral oxygen vacancies was 0.8 eV off."}}, "run_times": {"this_property": ["Our DFT code, r²SCAN single point, 2 runs (6 atoms): 6 s (64 k-points) and 9 s (294 k-points) on 4 vCPUs (AMD EPYC).", "Our DFT code, r²SCAN single point with band energies, 3 runs (6 atoms): from 5 s (144 k-points, bands at 4 k-points) to 8 s (64 k-points, bands at 66 k-points) on 4 vCPUs (AMD EPYC), summing to 20 s.", "Our DFT code, HSE06 single point with band energies (6 atoms, 75 k-points, bands at 3 k-points): 34 s on 16 vCPUs (AMD EPYC).", "Our DFT code, r²SCAN DFPT Γ-point phonons, permittivity and Born charges with their ground state (6 atoms, 64 k-points, 64-point k-mesh for the field's response in a reduced basis, 288-point k-mesh for the sum of the electric susceptibility): 91 s on 4 vCPUs (AMD EPYC).", "pydefect, finite-size charge corrections, 12 runs: 2 to 4 s each on 4 vCPUs (AMD EPYC), summing to 30 s.", "Its runs, timed or not, include those on the perfect crystal, and any on an element, but not those behind its hull of competing phases."]}}